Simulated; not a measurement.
{"title": "On ScF₃(100) at its sixfold site, Sn(acac)₂ hands one acac to one Sc atom, and leaves with one of the surface's halogen atoms", "sort": "barrier of a ligand exchange", "process": "A model of a step in thermal atomic layer etching. Materials and reagents are varied systematically, so this pair needn't be a known or workable etch.", "equation": "F* + Sn(acac)₂ → acac* + SnF(acac)", "notation": "A star marks what is bound to the surface. Each gas is the one written molecule, though some would condense or form dimers, as those of Al and Ga do strongly. acac is acetylacetonate.", "surface": "ScF₃(100) at its sixfold site. The reacting atom is one of the top Sc atoms, chosen for its bonds to F. It starts with 6 F as neighbours, of which 1 F is terminal. Only paths that hand the ligand to that atom were searched.", "series": [{"series": "On fluorides and fluorinated surfaces, Sn(acac)₂ hands one acac to a metal atom, and leaves with one of the surface's halogen atoms", "what_changes": "the surface", "here": "ScF₃(100) at its sixfold site"}], "method": {"slab": "The slab was cut from the crystal, at r²SCAN+rVV10's lattice, as a stoichiometric and nonpolar one whose ending the learned potential PET-MAD chose. Both its sides were relaxed in r²SCAN+rVV10 before its lowest atoms were held. For this record DFT relaxed all but the 35 held atoms of the slab's 120 (Sc₃₀F₉₀), in a periodic cell of 12.72 by 12.72 Å at 90° (1.62 nm²) that is 32.5 Å high.", "dft": "Plane-wave PAW DFT in our DFT code, with a cutoff of 570 eV (around which the plane waves fade out), the Γ point alone, Gaussian smearing of 0.02 eV and a dipole correction. Each gas is one molecule in a box, at the same cutoff. Structures were converged on r²SCAN+rVV10's own forces, to 0.03 eV/Å unless a doubt says otherwise, by our optimiser, in which a learned potential only chooses the next point. Each energy is then a single point with a search for lower electronic states, magnetic ones included. The values in HSE06-D3(BJ), rev-vdW-DF2, RPBE and ωB97M-V are such single points on r²SCAN+rVV10's structures, and not those methods' own minima or saddles. RPBE has no dispersion term, so can put a state that dispersion binds, as it does a large adsorbed molecule, far too high. VASP 6.6.1 repeated r²SCAN+rVV10's single points, with its own PAW datasets and a cutoff of 600 eV.", "search": "Paths were searched with the potential PET-MAD (PET-MAD-S 1.6, learned from r²SCAN without spin), with D3(BJ) added. From 60 choices of reacting atoms it relaxed 432 poses with the bonds half made, tried to climb from 83 of them to saddles, and drove the bonds from 30 other starts, and found 36 paths, repeats included. The choices were of these sorts: Sn goes to a terminal F of the same Sc atom; Sn goes to a bridging F of the same Sc atom; Sn goes to a bridging F that isn't bonded to that Sc atom. 2 of the lowest paths were then tried in the DFT run that was kept. The record gives one that runs downhill from the gas if there is one, and otherwise the lowest, preferring those without side reactions. Each saddle has a negative curvature in DFT, and was followed down on both sides. A lower path, or another reaction altogether, may exist. Any barrier between the gas and the path's start wasn't searched for in DFT. Where a path's products lie above its saddle, it was ranked mostly by their energy in the potential. The potential also searched for deeper bound states, from about 30 starts in which the ligand had already passed. In r²SCAN+rVV10, none had a rise to the products over 0.1 eV above the path's largest.", "zero_point_terms": "They are harmonic, from the vibrations of 14 atoms at and around the reacting bonds, with all the others held. None is given for a value whose free molecule isn't wholly among those atoms.", "warnings": "The optimiser's points go through the program's interface for dynamics, which can warn of a trajectory's energy whenever the search jumps to an unrelated structure. A real change of electronic state at a given structure shows against its single point, and is then listed as a doubt."}, "known_errors": ["This sort missed our check against the temperatures at which chlorosilanes begin to exchange Cl for F on fluoride powders, which tests only an order. Over 14 cases, the path's highest point over the free reagent in r²SCAN+rVV10 put 16 of 22 like pairs (73%) in the measured order, where the mark was 75% and chance gives 50%. No other reagent or sort of surface was tested. Si(CH₃)₄, which doesn't react, lay above SiCl₄ on 5 of the 5 fluorides that have both values, where the mark was 5 of 6. No single step's measured barrier was found.", "A search with twice the effort and another seed led DFT to a highest saddle or a product over 0.1 eV lower in 8 of 28 repeated cases (by up to 1.19 eV), and to another sort of outcome in 3. On bare oxides alone, it found a lower one in 4 of 7. A finer k-mesh changed 14 cases' energies by 0.003 eV on average (0.4% of their mean size), and by at most 0.01.", "Molecules and crystals passed our check of the changes between like cases, against measured or tabulated enthalpies, which include the vibrations that these energies lack. r²SCAN+rVV10's mean errors, with their shares of the enthalpies' mean size, were 0.17 eV (5%) for 19 sublimations of halides, 0.10 eV (9%) for 13 gaseous dimers and adducts, 0.31 eV (33%) for 9 gas reactions that each exchange two to four F for Cl (half of it from InF₃ alone) and 0.33 eV (35%) for 4 reactions that form gaseous acetylacetonates. In the first two groups its values mostly lie above the enthalpies. On r²SCAN+rVV10's structures the four shares were 4, 8, 50 and 52% in HSE06-D3(BJ); 11, 10, 39 and 46% in rev-vdW-DF2; 43, 42, 41 and 53% in RPBE; 4, 5, 35 and 24% in ωB97M-V.", "Energies are electronic ones, extrapolated to no smearing, with no zero-point, thermal or entropy terms and no spin–orbit coupling. They hold for this slab and coverage, and the slab's size wasn't varied for this case."], "doubts": ["Some of these results are doubtful; see the notes after them."], "reacting_bonds": {"site_and_mechanism": "Sn goes to a terminal F of the same Sc atom", "bonds_to_form": ["O136–Sc30", "Sn121–F115"], "bonds_to_break": ["Sn121–O136", "Sn121–O142"], "bonds_free_to_break_or_stay": ["F115–Sc30"]}, "outcome": "One saddle was found on the path. The step's largest rise is from the path's end to the products apart.", "values": [{"quantity": "barrier, for a later part of the step", "definition": "The energy of the saddle less that of the path's start.", "eV": {"r²SCAN+rVV10": 0.04, "HSE06-D3(BJ)": -0.03, "rev-vdW-DF2": 0.0, "RPBE": -0.13, "ωB97M-V": 0.04, "r²SCAN+rVV10 in VASP": 0.05}, "agreement": "The slab's 4 methods with dispersion lie on both sides of zero, and span 0.07 eV. RPBE, without dispersion, has the opposite sign to r²SCAN+rVV10.", "zero_point_term_to_add_eV": {"r²SCAN+rVV10": -0.01}}, {"quantity": "saddle's energy from the gas, for a later part of the step", "definition": "The energy of the saddle less that of the reactants apart. It's negative where the saddle lies below the gas's level.", "eV": {"r²SCAN+rVV10": -2.25, "HSE06-D3(BJ)": -2.2, "rev-vdW-DF2": -1.89, "RPBE": -0.37, "ωB97M-V": -2.37, "r²SCAN+rVV10 in VASP": -2.25}, "agreement": "The slab's 4 methods with dispersion agree on the sign, and span 0.48 eV, or 21% of r²SCAN+rVV10's value. RPBE, without dispersion, has the same sign as r²SCAN+rVV10."}, {"quantity": "reverse barrier, for a part of the step", "definition": "The energy of the saddle less that of the path's end.", "eV": {"r²SCAN+rVV10": 0.98, "HSE06-D3(BJ)": 1.11, "rev-vdW-DF2": 0.93, "RPBE": 1.14, "ωB97M-V": 0.96, "r²SCAN+rVV10 in VASP": 0.97}, "agreement": "The slab's 4 methods with dispersion span 0.18 eV, or 18% of r²SCAN+rVV10's value.", "zero_point_term_to_add_eV": {"r²SCAN+rVV10": -0.01}}, {"quantity": "largest rise", "definition": "Each method's own largest rise from one state to a later one, between the reactants and the products, among the states that it calculated. In r²SCAN+rVV10 it's from the path's end to the products apart.", "eV": {"r²SCAN+rVV10": 2.18, "HSE06-D3(BJ)": 2.19, "rev-vdW-DF2": 1.9, "RPBE": 0.87, "ωB97M-V": 2.26, "r²SCAN+rVV10 in VASP": 2.19}, "agreement": "The slab's 4 methods with dispersion span 0.36 eV, or 17% of r²SCAN+rVV10's value."}, {"quantity": "reaction energy", "definition": "The energy of the products apart less that of the reactants apart. It's negative where the step releases energy. The surface after was relaxed from this path's end, and may not be in its lowest form.", "eV": {"r²SCAN+rVV10": -1.05, "HSE06-D3(BJ)": -1.11, "rev-vdW-DF2": -0.92, "RPBE": -0.64, "ωB97M-V": -1.07, "r²SCAN+rVV10 in VASP": -1.04}, "agreement": "The slab's 4 methods with dispersion agree on the sign, and span 0.19 eV, or 18% of r²SCAN+rVV10's value. RPBE, without dispersion, has the same sign as r²SCAN+rVV10."}, {"quantity": "reaction energy before anything leaves", "definition": "The energy of the path's end less that of the reactants apart.", "eV": {"r²SCAN+rVV10": -3.23, "HSE06-D3(BJ)": -3.3, "rev-vdW-DF2": -2.83, "RPBE": -1.52, "ωB97M-V": -3.33, "r²SCAN+rVV10 in VASP": -3.22}, "agreement": "The slab's 4 methods with dispersion agree on the sign, and span 0.50 eV, or 15% of r²SCAN+rVV10's value. RPBE, without dispersion, has the same sign as r²SCAN+rVV10."}, {"quantity": "desorption energy of what leaves", "definition": "The energy of the products apart less that of the path's end. It includes the surface's relaxation afterwards, and no barrier to it was searched for.", "eV": {"r²SCAN+rVV10": 2.18, "HSE06-D3(BJ)": 2.19, "rev-vdW-DF2": 1.9, "RPBE": 0.87, "ωB97M-V": 2.26, "r²SCAN+rVV10 in VASP": 2.19}, "agreement": "The slab's 4 methods with dispersion agree on the sign, and span 0.36 eV, or 17% of r²SCAN+rVV10's value. RPBE, without dispersion, has the same sign as r²SCAN+rVV10."}, {"quantity": "reaction energy once the surface has settled", "definition": "The same equation's energy, with the surface after in the lowest form that a separate search found for the ligand on that atom. It was relaxed by DFT, at a cutoff of 570 eV throughout, and no path to it was calculated. This record's doubts don't cover that form.", "eV": {"r²SCAN+rVV10": -1.11, "rev-vdW-DF2": -0.99, "RPBE": -0.72, "HSE06-D3(BJ)": -1.16, "ωB97M-V": -1.14}, "agreement": "The slab's 4 methods with dispersion agree on the sign, and span 0.17 eV, or 15% of r²SCAN+rVV10's value. RPBE, without dispersion, has the same sign as r²SCAN+rVV10."}], "notes": ["The bond Sn121–F115 is already made at the path's start, so the reagent is chemically bound there, and any barrier to that bond's forming is unknown.", "No rate is given, since the barrier or the vibrations that were calculated don't support one."], "states": {"about": "All of these are r²SCAN+rVV10's, unless a key names another method. An atom's number is its place in the cell, and a bonded neighbour is any atom within about 1.3 times the sum of the covalent radii, which at a saddle can be a mere contact. Energies count from the surface before the step, with any arriving gas far away. An imaginary wavenumber is from DFT's curvature along a direction that the optimiser's model gave, so its size is a lower limit. Stiff vibrations are the harmonic ones above 1300 cm⁻¹, of the atoms around the reacting bonds alone. A slab's gap and edges are those of the whole thin slab at its k-points, surface states and underside included, so they aren't the material's own. Where a molecule has no bound empty level, its LUMO is a state of its box. The dipole is the whole cell's, and is positive where its positive end is on top.", "in_order": [{"state": "the surface before the step", "is": "a minimum", "lengths_Å": {"F115–Sc30": 1.83}, "bonded_neighbours_Å": {"Sc30": "F115 1.83, F93 2.07, F106 2.07, F110 2.07, F92 2.07, F90 2.15", "F115": "Sc30 1.83"}, "bader_charges_e": {"Sc30": 2.25, "F115": -0.69}, "gap_eV": {"r²SCAN+rVV10": 5.96, "HSE06-D3(BJ)": 7.66}, "band_edges_from_the_vacuum_eV": {"r²SCAN+rVV10": {"highest_filled": -10.08, "lowest_empty": -4.12}, "HSE06-D3(BJ)": {"highest_filled": -11.18, "lowest_empty": -3.52}}, "dipole_e_Å": 0.01}, {"state": "the arriving gas", "is": "a molecule of SnC₁₀H₁₄O₄", "lengths_Å": {"Sn121–O136": 2.26, "Sn121–O142": 2.15}, "stiff_vibrations_per_cm": [1401, 1563], "bonded_neighbours_Å": {"Sn121": "O128 2.15, O142 2.15, O122 2.26, O136 2.26", "O136": "C137 1.26, Sn121 2.26", "O142": "C140 1.28, Sn121 2.15"}, "bader_charges_e": {"Sn121": 1.45, "O136": -1.24, "O142": -1.25}, "homo_lumo_gap_eV": {"r²SCAN+rVV10": 3.75, "HSE06-D3(BJ)": 4.62}}, {"state": "the path's start", "is": "a minimum", "energy_eV": -2.3, "lengths_Å": {"O136–Sc30": 2.2, "Sn121–F115": 2.36, "Sn121–O136": 2.34, "Sn121–O142": 3.03, "F115–Sc30": 2.24}, "stiff_vibrations_per_cm": [1321, 1517], "bonded_neighbours_Å": {"Sc30": "F93 1.99, F90 2.06, F106 2.06, F110 2.07, F92 2.20, F115 2.24, O136 2.20", "F115": "Sc27 2.11, Sc30 2.24, Sn121 2.36", "Sn121": "O128 2.14, O122 2.19, O136 2.34, F115 2.36", "O136": "C137 1.31, Sc30 2.20, Sn121 2.34", "O142": "C140 1.27, Sc21 2.09"}, "bader_charges_e": {"Sc30": 2.28, "F115": -0.79, "Sn121": 1.53, "O136": -1.28, "O142": -1.27, "sum over the atoms from the gas": 0.19}, "gap_eV": {"r²SCAN+rVV10": 3.29, "HSE06-D3(BJ)": 4.13}, "dipole_e_Å": 1.8, "other_bonds_since_the_reactants": "Sc21–O142 and Sc27–F115 formed"}, {"state": "the saddle", "is": "a saddle", "energy_eV": -2.25, "lengths_Å": {"O136–Sc30": 2.15, "Sn121–F115": 2.27, "Sn121–O136": 2.4, "Sn121–O142": 3.22, "F115–Sc30": 2.67}, "angles_deg": {"Sn121–O136–Sc30": 119, "F115–Sc30–O136": 65, "O136–Sn121–F115": 68, "O142–Sn121–F115": 98, "Sc30–F115–Sn121": 104}, "imaginary_wavenumber_per_cm": 62, "stiff_vibrations_per_cm": [1321, 1539], "bonded_neighbours_Å": {"Sc30": "F93 1.99, F106 2.02, F90 2.05, F110 2.07, F92 2.14, F115 2.67, O136 2.15", "F115": "Sc27 2.04, Sc30 2.67, Sn121 2.27", "Sn121": "O128 2.14, O122 2.22, O136 2.40, F115 2.27", "O136": "C137 1.32, Sc30 2.15, Sn121 2.40", "O142": "C140 1.26, Sc21 2.08"}, "bader_charges_e": {"Sc30": 2.27, "F115": -0.79, "Sn121": 1.53, "O136": -1.28, "O142": -1.27}, "gap_eV": {"r²SCAN+rVV10": 3.24, "HSE06-D3(BJ)": 4.08}, "dipole_e_Å": 1.78, "other_bonds_since_the_reactants": "Sc21–O142 and Sc27–F115 formed"}, {"state": "the path's end", "is": "a minimum", "energy_eV": -3.23, "lengths_Å": {"O136–Sc30": 1.99, "Sn121–F115": 2.14, "Sn121–O136": 3.43, "Sn121–O142": 3.69, "F115–Sc30": 4.21}, "stiff_vibrations_per_cm": [1408, 1563], "bonded_neighbours_Å": {"Sc30": "O136 1.99, F106 2.00, F93 2.01, F90 2.05, F92 2.08, F110 2.11", "F115": "Sc27 2.00, Sn121 2.14", "Sn121": "O122 2.11, O128 2.19, F115 2.14, F114 2.42", "O136": "C137 1.28, Sc30 1.99", "O142": "C140 1.27, Sc21 2.03"}, "bader_charges_e": {"Sc30": 2.26, "F115": -0.77, "Sn121": 1.53, "O136": -1.27, "O142": -1.27}, "gap_eV": {"r²SCAN+rVV10": 3.25, "HSE06-D3(BJ)": 4.09}, "dipole_e_Å": 1.55, "other_bonds_since_the_reactants": "Sc21–O142, Sc27–F115 and F114–Sn121 formed"}, {"state": "the surface after the step", "is": "a minimum", "lengths_Å": {"O136–Sc30": 1.97}, "stiff_vibrations_per_cm": [1411, 1571], "bonded_neighbours_Å": {"Sc30": "O136 1.97, F93 2.00, F106 2.06, F92 2.07, F90 2.07, F110 2.09", "O136": "C137 1.28, Sc30 1.97", "O142": "C140 1.27, Sc21 2.01"}, "bader_charges_e": {"Sc30": 2.26, "O136": -1.27, "O142": -1.26}, "gap_eV": {"r²SCAN+rVV10": 3.52, "HSE06-D3(BJ)": 4.37}, "band_edges_from_the_vacuum_eV": {"r²SCAN+rVV10": {"highest_filled": -6.67, "lowest_empty": -3.15}, "HSE06-D3(BJ)": {"highest_filled": -7.13, "lowest_empty": -2.76}}, "dipole_e_Å": 1.03, "other_bonds_since_the_reactants": "Sc21–O142 formed"}, {"state": "the leaving gas", "is": "a molecule of SnC₅H₇O₂F", "lengths_Å": {"Sn121–F115": 1.96}, "bonded_neighbours_Å": {"F115": "Sn121 1.96", "Sn121": "F115 1.96, O122 2.13, O128 2.13"}, "bader_charges_e": {"F115": -0.76, "Sn121": 1.44}, "homo_lumo_gap_eV": {"r²SCAN+rVV10": 3.84, "HSE06-D3(BJ)": 4.66}}]}, "structures": {"about": "Positions in Å of the reacting groups and the atoms that hold them, with the vacuum along +z. The minima and saddles are r²SCAN+rVV10's. The slab is periodic in its plane, so two bonded atoms may be printed a cell apart.", "the path's start": "Sc21 -1.32 -3.74 16.04; Sc27 3.60 -1.17 15.84; Sc30 0.25 -0.08 16.12; F90 -0.35 0.34 14.20; F92 -1.84 0.58 16.28; F93 -0.41 -1.92 15.73; F106 1.93 -0.31 14.95; F110 0.74 1.91 16.43; F114 2.56 -4.93 18.18; F115 2.03 -0.87 17.23; Sn121 1.29 -2.02 19.15; O122 0.22 -1.51 20.99; C123 0.31 -0.46 21.73; C124 -0.75 -0.34 22.78; C125 1.30 0.52 21.62; C126 2.37 0.49 20.72; C127 3.44 1.52 20.80; O128 2.52 -0.38 19.80; H129 -0.64 0.55 23.39; H130 -0.71 -1.23 23.42; H131 -1.73 -0.34 22.30; H132 1.26 1.34 22.33; H133 3.66 1.93 19.81; H134 4.37 1.04 21.12; H135 3.20 2.32 21.50; O136 -0.26 -0.54 18.22; C137 -1.42 -0.37 18.81; C138 -1.71 1.04 19.23; C139 -2.30 -1.38 19.14; C140 -2.15 -2.76 18.85; C141 -3.01 -3.77 19.53; O142 -1.26 -3.21 18.05; H143 -1.48 1.73 18.42; H144 -1.04 1.30 20.06; H145 -2.74 1.17 19.56; H146 -3.17 -1.11 19.71; H147 -3.87 -3.32 20.02; H148 -2.38 -4.28 20.27; H149 -3.33 -4.53 18.82", "the saddle": "Sc21 -1.29 -3.76 16.02; Sc27 3.65 -1.21 15.90; Sc30 0.18 -0.07 16.13; F90 -0.34 0.36 14.19; F92 -1.86 0.58 16.30; F93 -0.45 -1.91 15.71; F106 1.91 -0.36 15.14; F110 0.72 1.91 16.44; F114 2.55 -4.83 18.15; F115 2.31 -1.03 17.43; Sn121 1.46 -1.94 19.31; O122 0.33 -1.23 21.09; C123 0.50 -0.19 21.82; C124 -0.56 0.03 22.86; C125 1.58 0.69 21.72; C126 2.66 0.54 20.84; C127 3.82 1.48 20.93; O128 2.75 -0.36 19.95; H129 -0.40 0.94 23.43; H130 -0.58 -0.83 23.53; H131 -1.54 0.07 22.37; H132 1.61 1.52 22.42; H133 4.04 1.90 19.94; H134 4.70 0.90 21.21; H135 3.66 2.27 21.65; O136 -0.15 -0.56 18.19; C137 -1.29 -0.40 18.85; C138 -1.56 1.00 19.29; C139 -2.14 -1.42 19.19; C140 -2.00 -2.81 18.89; C141 -2.83 -3.78 19.65; O142 -1.19 -3.25 18.03; H143 -1.46 1.69 18.45; H144 -0.80 1.30 20.02; H145 -2.55 1.11 19.74; H146 -2.98 -1.16 19.82; H147 -3.88 -3.48 19.61; H148 -2.53 -3.76 20.70; H149 -2.70 -4.79 19.26", "the path's end": "Sc21 -1.23 -3.74 16.00; Sc27 3.80 -1.33 16.01; Sc30 0.00 -0.03 16.20; F90 -0.05 0.38 14.20; F92 -1.95 0.69 16.33; F93 -0.65 -1.83 15.59; F106 1.89 -0.62 15.98; F110 0.66 1.96 16.40; F114 2.66 -4.58 18.07; F115 3.43 -1.76 17.93; Sn121 2.24 -2.65 19.47; O122 4.09 -3.28 20.27; C123 5.07 -2.56 20.67; C124 6.33 -3.32 20.93; C125 5.05 -1.18 20.86; C126 3.93 -0.34 20.73; C127 4.07 1.12 20.97; O128 2.76 -0.74 20.41; H129 7.04 -2.75 21.54; H130 6.81 -3.51 19.96; H131 6.10 -4.27 21.40; H132 5.97 -0.71 21.16; H133 3.19 1.50 21.48; H134 4.15 1.63 20.01; H135 4.97 1.36 21.54; O136 -0.10 -0.55 18.12; C137 -0.71 -0.59 19.25; C138 -0.57 0.63 20.10; C139 -1.42 -1.69 19.73; C140 -1.60 -2.93 19.07; C141 -2.48 -3.97 19.70; O142 -1.07 -3.22 17.96; H143 -0.87 1.51 19.52; H144 0.49 0.75 20.35; H145 -1.15 0.58 21.02; H146 -1.89 -1.59 20.69; H147 -3.47 -3.86 19.24; H148 -2.59 -3.83 20.77; H149 -2.11 -4.97 19.47"}, "notes_on_the_results": {"doubts": ["Off the path, the search met a minimum at -2.66 eV in r²SCAN+rVV10, in which bonds have already changed (Sn121–O136 parted). So there may be an easier way, and no value counts from it.", "At the path's start Sn121–O142 parted already. No saddle was located for that, and one may lie higher."]}, "run_times": ["search for a molecule's low forms with the learned potential OrbMol-v2, 2 runs (16 to 29 atoms): 108 to 932 s each on 8 vCPUs (AMD EPYC).", "search for the step's paths with the learned potential PET-MAD and D3(BJ), 2 runs (149 atoms): 6,910 to 9,206 s each on 16 vCPUs (AMD EPYC, Intel Xeon).", "r²SCAN+rVV10 relaxation in our DFT code, with the learned potential PET-MAD choosing the steps, 15 runs (120 to 149 atoms): 70 to 472 s each on 16 vCPUs (AMD EPYC, AMD EPYC 9755, Intel Xeon, Intel Xeon 6975P-C).", "r²SCAN+rVV10 single point in our DFT code, with a search for lower electronic states, 18 runs (120 to 149 atoms): 88 to 549 s each on 16 vCPUs (AMD EPYC, AMD EPYC 9755, Intel Xeon, Intel Xeon 6975P-C).", "r²SCAN+rVV10 relaxation of a molecule in our DFT code, with the learned potential PET-MAD choosing the steps, 2 runs (29 atoms): 73 to 370 s each on 16 vCPUs (AMD EPYC).", "r²SCAN+rVV10 single point of a molecule in our DFT code, with a search for lower electronic states, 2 runs (29 atoms): 47 s each on 16 vCPUs (AMD EPYC).", "r²SCAN+rVV10 search for saddles and their ends in our DFT code, with the learned potential PET-MAD choosing the steps, 4 runs (149 atoms): 810 to 12,699 s each on 16 vCPUs (AMD EPYC, Intel Xeon 6975P-C).", "search for the lowest product with the learned potential PET-MAD and D3(BJ) (149 atoms): 531 s on 16 vCPUs (Intel Xeon).", "r²SCAN+rVV10 relaxation of a molecule in our DFT code, with the learned potential PET-MAD choosing the steps, 3 runs (16 atoms): 56 to 68 s each on 8 vCPUs (AMD EPYC, AMD EPYC 9755).", "r²SCAN+rVV10 single point of a molecule in our DFT code, with a search for lower electronic states, 4 runs (16 atoms): 53 to 74 s each on 8 vCPUs (AMD EPYC, AMD EPYC 9755).", "rev-vdW-DF2 single point of a molecule in our DFT code, with a search for lower electronic states, 2 runs (29 atoms): 32 to 41 s each on 16 vCPUs (AMD EPYC).", "RPBE single point of a molecule in our DFT code, with a search for lower electronic states, 2 runs (29 atoms): 17 to 22 s each on 16 vCPUs (AMD EPYC, Intel Xeon).", "HSE06-D3(BJ) single point of a molecule in our DFT code, with a search for lower electronic states, 4 runs (16 to 29 atoms): 10 to 19 s each on one H200.", "ωB97M-V single point of a molecule in our DFT code, with a search for lower electronic states, 2 runs (16 to 29 atoms): 19 to 26 s each on one H100.", "rev-vdW-DF2 single point of a molecule in our DFT code, with a search for lower electronic states, 2 runs (16 atoms): 34 to 44 s each on 8 vCPUs (AMD EPYC).", "RPBE single point of a molecule in our DFT code, with a search for lower electronic states, 2 runs (16 atoms): 20 to 27 s each on 8 vCPUs (AMD EPYC).", "rev-vdW-DF2 single point in our DFT code, with a search for lower electronic states, 4 runs (120 to 149 atoms): 55 to 174 s each on 16 vCPUs (AMD EPYC, AMD EPYC 9755, Intel Xeon 6975P-C).", "RPBE single point in our DFT code, with a search for lower electronic states, 4 runs (120 to 149 atoms): 38 to 123 s each on 16 vCPUs (AMD EPYC, AMD EPYC 9755, Intel Xeon).", "HSE06-D3(BJ) single point in our DFT code, with a search for lower electronic states, 3 runs (120 to 149 atoms): 24 to 36 s each on one H100.", "ωB97M-V single point in our DFT code, with a search for lower electronic states (120 atoms): 54 s on one H200.", "ωB97M-V single point in our DFT code, with a search for lower electronic states, 3 runs (133 to 149 atoms): 57 to 74 s each on one H100.", "r²SCAN+rVV10 force constants by finite differences in our DFT code, 9 runs (29 to 149 atoms): 400 to 2,645 s each on 16 vCPUs (AMD EPYC, AMD EPYC 9755, Intel Xeon 6975P-C, Intel Xeon Platinum 8488C).", "r²SCAN+rVV10 force constants by finite differences in our DFT code (16 atoms): 155 s on 8 vCPUs (AMD EPYC).", "rev-vdW-DF2 single points on 4 structures in our DFT code, with a search for lower electronic states (149 atoms): 538 s on 16 vCPUs (Intel Xeon 6975P-C).", "RPBE single points on 4 structures in our DFT code, with a search for lower electronic states (149 atoms): 482 s on 16 vCPUs (AMD EPYC 9755).", "HSE06-D3(BJ) single points on 4 structures in our DFT code, with a search for lower electronic states (149 atoms): 91 s on one H100.", "ωB97M-V single points on 4 structures in our DFT code, with a search for lower electronic states (149 atoms): 330 s on one H100.", "search for bound states with the learned potential PET-MAD and D3(BJ) (149 atoms): 656 s on 16 vCPUs (AMD EPYC 9755).", "search for low forms with the learned potential PET-MAD and D3(BJ) (133 atoms): 3,680 s on 16 vCPUs (AMD EPYC).", "HSE06-D3(BJ) single point in our DFT code, with a search for lower electronic states (133 atoms): 1,373 s on 16 vCPUs (Intel Xeon).", "a run of our DFT code that needed more memory (133 atoms): 937 s on 16 vCPUs (Intel Xeon 6975P-C).", "r²SCAN+rVV10 relaxation of a molecule in our DFT code, with the learned potential OrbMol-v2 choosing the steps, 2 runs (16 to 29 atoms): 28 to 823 s each on 16 vCPUs (AMD EPYC).", "ωB97M-V single point of a molecule in our DFT code, with a search for lower electronic states, 2 runs (16 to 29 atoms): 23 to 29 s each on one H200."]}